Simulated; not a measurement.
{"reaction": "GeH3(NEt2) → GeH2 + HNEt2", "what": "Reductive elimination of H–NEt2 from (diethylamino)germane, in the gas", "ligands": {"NEt2": "diethylamido"}, "about": "Each species is calculated as one uncharged molecule in vacuum, in its lowest form found, whatever its form in a real solid, liquid or vapour. Molecules are chosen to fill series, and some have never been made.", "series": ["Reductive elimination of H–NEt2 from MH3(NEt2), in the gas", "Reductive elimination of H–X from GeH3X, in the gas"], "method": {"program": "The DFT code, in Gaussian basis sets, with all electrons and scalar relativity (X2C).", "structures": "Shapes, conformers and spins were searched with the learned potential OrbMol-v2. The lowest few of each spin were then relaxed in PBE0-D3(BJ), which also gave the harmonic vibrations. That used x2c-TZVPPall on C and H, and the energies' basis on other atoms.", "energies": "Single points on those structures, each with a search for lower electronic states, in x2c-TZVPPall (quadruple zeta from K on) with added diffuse functions, and with no counterpoise correction. Open shells are unrestricted, and so is a singlet where that lowers it. Each species has the spin that is lowest in ωB97M-V, which is the main method. ωB97M(2) is a double hybrid.", "CCSD(T)": "On restricted Hartree–Fock orbitals, in x2c-TZVPPall, plus MP2's change on going to x2c-QZVPPall with added diffuse functions. Hf to Hg instead have cc-pwCVTZ-PP and cc-pwCVQZ-PP, with core potentials. The valence is correlated, with any shells just under it, and the rest is frozen. It isn't extrapolated to a complete basis.", "thermal_terms": "An ideal gas at 1 bar, of rigid rotors with PBE0-D3(BJ)'s unscaled harmonic vibrations. The entropy of modes under about 100 cm⁻¹ is damped by Grimme's formula. Only one conformer counts, so entropies and free energies of floppy molecules are rough. All the methods share these terms, and the spin–orbit shift.", "charges_and_bond_orders": "Intrinsic charges and spin populations come from the DFT code's own form of intrinsic atomic orbitals, and bond orders are Wiberg–Mayer indices in similar orbitals.", "spin_orbit_coupling": "Only degenerate radicals' first-order lowering is counted, from their PBE0 orbitals, or for a free atom from the DFT code's built-in PBE atom."}, "check_against_measurements": "This reaction counts as unchecked, as the check had too few cases like it. On 16 measured enthalpies of reductive elimination (of H2, CH4, SiH4 or a halogen, mostly from groups 13 and 14), ωB97M-V is off by a mean of 11 kJ/mol (3.7%), and passes the marks that were set beforehand.", "check_of_the_search": "Of 139 random reactions that were searched again, with 2.5 times the effort and other random starts, 0 of 263 species and 2 of 32 saddles came out over 4 kJ/mol lower. The largest fall in a barrier was 41 kJ/mol (13%). The reaction enthalpies moved by a mean of 0.1 kJ/mol (0.04%). That leaves out 1 whose repeat hadn't ended.", "products_less_reactants": {"enthalpy_at_298_K_kJ_per_mol": {"ωB97M-V": 134.4, "PBE0-D3(BJ)": 145.8, "r²SCAN-D4": 154.1, "ωB97M(2)": 146.9, "CCSD(T)": 143.6}, "agreement": "The 5 values agree on its sign. They span 20 kJ/mol, or 15% of ωB97M-V's.", "its_parts_kJ_per_mol": {"ωB97M-V electronic energy": 135.8, "spin–orbit shift": 0.0, "PBE0-D3(BJ) zero-point energy": -5.1, "heating to 298 K": 3.7}, "PBE0-D3(BJ)_entropy_at_298_K_J_per_mol_K": 157, "ωB97M-V_Gibbs_energy_at_1_bar_kJ_per_mol": {"298 K": 88, "500 K": 55, "700 K": 24}, "D3(BJ)_dispersion's_part_of_PBE0's_value_kJ_per_mol": 13.3}, "barrier": {"path": "One step, in the reactant's spin, in which a hydrogen moves from the centre to the ligand, which leaves. No other mechanism was searched, and one may be faster.", "search": "It's the lowest found in 32 tries with the learned potential OrbMol-v2, refined in PBE0-D3(BJ). Only the potential's own saddle, which lies close by, was followed downhill to both sides.", "check_against_measurements": "This reaction counts as unchecked, as the check had too few cases like it. A check on 9 measured activation energies (of β-hydride elimination from alkyls of B, Al and Ga, and of the decay of SiH4, Si2H6 and GeH4) missed its marks, as only 5 gave a saddle in PBE0. With ωB97M-V added for such saddles, 9 of the same cases give one, and ωB97M-V is off by a mean of 10 kJ/mol (6.3%), and most on Si2H6, whose saddle lies under its products. Its changes between like molecules are 83% off, and too few are clear for a verdict.", "from_the_separate_reactants_to_the_saddle_without_tunnelling": {"enthalpy_at_298_K_kJ_per_mol": {"ωB97M-V": 214.8, "PBE0-D3(BJ)": 201.7, "r²SCAN-D4": 192.7, "ωB97M(2)": 216.3, "CCSD(T)": 211.3}, "agreement": "The 5 values agree on its sign. They span 24 kJ/mol, or 11% of ωB97M-V's.", "its_parts_kJ_per_mol": {"ωB97M-V electronic energy": 222.5, "spin–orbit shift": 0.0, "PBE0-D3(BJ) zero-point energy": -7.5, "heating to 298 K": -0.2}, "PBE0-D3(BJ)_entropy_at_298_K_J_per_mol_K": 0, "ωB97M-V_Gibbs_energy_at_1_bar_kJ_per_mol": {"298 K": 215, "500 K": 215, "700 K": 215}, "D3(BJ)_dispersion's_part_of_PBE0's_value_kJ_per_mol": -0.3}, "saddle_in_PBE0-D3(BJ)": {"imaginary_wavenumber_cm⁻¹": 1472, "breaking": [{"bond": "Ge–H", "length_Å": 1.612, "order": 0.68}, {"bond": "Ge–N", "length_Å": 1.993, "order": 0.84}], "forming": [{"bond": "N–H", "length_Å": 1.507, "order": 0.27}], "moving_hydrogen's_intrinsic_charge_e": 0.14, "centre's_intrinsic_charge_e": 0.24, "atoms_Å": "Ge 0.000 0.000 0.000; H -0.327 -0.559 -1.400; H 1.477 0.570 0.306; H -1.064 -0.585 0.958; C 3.183 -1.455 2.411; C 1.773 -1.271 1.881; N 1.706 -0.909 0.483; C 2.336 -1.784 -0.485; C 1.657 -3.138 -0.615; H 3.682 -2.312 1.957; H 3.787 -0.567 2.217; H 3.158 -1.624 3.489; H 1.283 -0.464 2.440; H 1.174 -2.173 2.081; H 3.393 -1.916 -0.232; H 2.319 -1.271 -1.450; H 0.597 -3.017 -0.852; H 1.733 -3.715 0.309; H 2.115 -3.724 -1.413"}}, "rates": {"method": "Transition-state theory for this one path, with no tunnelling or recrossing. It's capped where the step or its reverse would outrun the collisions of hard spheres 5 Å across. It's the forward rate alone, in the high-pressure limit, so a small molecule at a reactor's pressure can be far slower, and a surface far faster. The rates aren't checked against measurements, and an error of 10 kJ/mol changes one 8-fold at 300 °C. The methods share their entropies, whose error can be tenfold too, and isn't in the spread.", "200 °C": {"log10_of_the_rate_per_s": {"ωB97M-V": -10.7, "PBE0-D3(BJ)": -9.3, "r²SCAN-D4": -8.2, "ωB97M(2)": -10.9, "CCSD(T)": -10.3}, "spread_across_methods_in_powers_of_ten": 2.6, "in_ωB97M-V": {"set_by": "the saddle", "ΔH_kJ_per_mol": 214, "log10_of_the_prefactor_of_exp(−ΔH/RT)_per_s": 13.0}}, "300 °C": {"log10_of_the_rate_per_s": {"ωB97M-V": -6.5, "PBE0-D3(BJ)": -5.3, "r²SCAN-D4": -4.5, "ωB97M(2)": -6.6, "CCSD(T)": -6.2}, "spread_across_methods_in_powers_of_ten": 2.2, "in_ωB97M-V": {"set_by": "the saddle", "ΔH_kJ_per_mol": 214, "log10_of_the_prefactor_of_exp(−ΔH/RT)_per_s": 13.0}}, "400 °C": {"log10_of_the_rate_per_s": {"ωB97M-V": -3.5, "PBE0-D3(BJ)": -2.5, "r²SCAN-D4": -1.8, "ωB97M(2)": -3.6, "CCSD(T)": -3.2}, "spread_across_methods_in_powers_of_ten": 1.8, "in_ωB97M-V": {"set_by": "the saddle", "ΔH_kJ_per_mol": 213, "log10_of_the_prefactor_of_exp(−ΔH/RT)_per_s": 13.1}}}, "species": [{"species": "GeH3(NEt2)", "name": "(diethylamino)germane", "formula": "C4H13GeN", "spin": "singlet", "starts_relaxed": {"by the learned potential": 32, "by DFT, until clearly higher": 3}, "in_PBE0-D3(BJ)": {"bonds_to_the_centre": [{"ligand": "H", "count": 2, "distances_Å": {"Ge–H": 1.527}, "bond_order": 0.96, "relaxed_force_constant_N_per_m": 270, "ligand's_intrinsic_charge_e": -0.09}, {"ligand": "H", "count": 1, "distances_Å": {"Ge–H": 1.54}, "bond_order": 0.92, "relaxed_force_constant_N_per_m": 251, "ligand's_intrinsic_charge_e": -0.12}, {"ligand": "NEt2", "count": 1, "distances_Å": {"Ge–N": 1.84}, "bond_order": 0.88, "relaxed_force_constant_N_per_m": 317, "ligand's_intrinsic_charge_e": -0.3}], "angles_degrees": {"H–Ge–H": [108, 110], "H–Ge–N": [106, 110, 113]}, "centre's_charge_e": {"intrinsic": 0.6, "Bader": 1.59}, "dipole_moment_D": 0.65, "highest_filled_level_eV": -6.12, "orbital_gap_eV": 5.89, "zero_point_energy_kJ_per_mol": 426.0, "entropy_at_298_K_J_per_mol_K": 396, "strongest_harmonic_infrared_bands_[cm⁻¹,km/mol]": [[848, 166], [2084, 142], [2156, 219], [2949, 69], [3115, 71]], "atoms_Å": "Ge 0.000 0.000 0.000; H -0.654 -0.087 -1.378; H 1.057 1.120 0.009; H -1.046 0.317 1.066; C 1.079 -1.275 2.728; C 1.650 -1.798 1.425; N 0.729 -1.660 0.314; C 1.114 -2.419 -0.862; C 2.374 -1.949 -1.579; H 0.925 -0.193 2.699; H 0.120 -1.746 2.947; H 1.766 -1.480 3.550; H 1.870 -2.867 1.536; H 2.618 -1.305 1.239; H 0.276 -2.409 -1.564; H 1.243 -3.465 -0.555; H 3.247 -1.985 -0.926; H 2.263 -0.922 -1.935; H 2.581 -2.582 -2.445"}}, {"species": "GeH2", "name": "germylene", "formula": "H2Ge", "spin": "singlet", "spins_tried": ["singlet", "triplet"], "starts_relaxed": {"by the learned potential": 18, "by DFT, until clearly higher": 6}, "in_PBE0-D3(BJ)": {"bonds_to_the_centre": [{"ligand": "H", "count": 2, "distances_Å": {"Ge–H": 1.589}, "bond_order": 0.99, "relaxed_force_constant_N_per_m": 214, "ligand's_intrinsic_charge_e": -0.1}], "angles_degrees": {"H–Ge–H": [91]}, "centre's_charge_e": {"intrinsic": 0.2, "Bader": 0.81}, "dipole_moment_D": 0.24, "highest_filled_level_eV": -6.96, "orbital_gap_eV": 3.93, "zero_point_energy_kJ_per_mol": 28.4, "entropy_at_298_K_J_per_mol_K": 220, "strongest_harmonic_infrared_bands_[cm⁻¹,km/mol]": [[932, 56], [1906, 318], [1917, 357]], "atoms_Å": "Ge 0.000 0.000 0.000; H 1.074 0.072 -1.170; H 0.936 -0.985 0.825"}}, {"species": "HNEt2", "name": "diethylamine", "formula": "C4H11N", "smiles": "CCNCC", "spin": "singlet"}], "run_times": ["search over shapes, conformers and spins, with the learned potential OrbMol-v2, 3 runs (3 to 19 atoms): 16 to 123 s each on 4 vCPUs (AMD EPYC).", "PBE0-D3(BJ) relaxations and vibrations, in the DFT code (19 atoms): 231 s on 8 vCPUs (AMD EPYC).", "single points in four functionals, with PBE0's charges and bond orders, in the DFT code, 2 runs (19 atoms): 115 to 134 s each on 8 vCPUs (AMD EPYC).", "PBE0-D3(BJ) relaxations and vibrations, in the DFT code, 2 runs (3 to 16 atoms): 26 to 40 s each on 4 vCPUs (AMD EPYC).", "single points in four functionals, with PBE0's charges and bond orders, in the DFT code, 2 runs (3 to 16 atoms): 13 to 66 s each on 4 vCPUs (AMD EPYC).", "CCSD(T) in a triple-zeta basis, and MP2 in a quadruple-zeta one, in the DFT code, 3 runs (16 to 19 atoms): 30 to 300 s each on 16 vCPUs (AMD EPYC).", "CCSD(T) in a triple-zeta basis, and MP2 in a quadruple-zeta one, in the DFT code (3 atoms): 5 s on 4 vCPUs (AMD EPYC).", "search for the saddle point, with the learned potential OrbMol-v2 (19 atoms): 375 s on 4 vCPUs (AMD EPYC).", "PBE0-D3(BJ) saddle search and vibrations, in the DFT code (19 atoms): 117 s on 8 vCPUs (AMD EPYC)."]}